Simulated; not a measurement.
{"formula": "Hf6FeGa2", "space_group": "P-62m", "property": "electric field gradients and quadrupole couplings", "method": {"name": "r²SCAN", "program": "dft", "known_error": "In our tests on 74 crystals, none a known magnet or with a U, 83 quadrupole couplings lay typically 10% from the measured ones, but small ones can be far off, and in four salts with nearly degenerate d orbitals Fe's Mössbauer splittings were mostly 1.6 to 3 times too large."}, "notes": ["The gradients are for atoms at rest. Vzz is the tensor's principal value of largest size. A coupling is the size of eQVzz/h, for the isotope's tabulated quadrupole moment Q (Stone, IAEA, INDC(NDS)-0833, 2021). A site's number counts its element's sites in the structure's order.", "Spin–orbit coupling is left out, which can move the gradients at and beside Hf. In our tests it moved some heavy elements' by next to nothing, and Bi's in Bi₂Se₃ by over half.", "The remaining notes are on the crystal's structure and ground state.", "r²SCAN puts the magnetic metals Cr, Fe and Co too low in energy beside many of their compounds, so one that has been made can seem unstable, most of all where that element is among its competing phases.", "r²SCAN can give a metal moments that are too large, or that the real one lacks, and can choose the wrong order."], "caution": "Some of these results are doubtful; see the notes after them.", "values": {"sites": {"Hf1": {"Vzz_1e21_V_per_m2": -17.3, "asymmetry": 0.81, "isotope": "177Hf", "quadrupole_coupling_size_MHz": 1412, "highest_NQR_line_MHz": 281}, "Hf2": {"Vzz_1e21_V_per_m2": -4.9, "asymmetry": 0.77, "isotope": "177Hf", "quadrupole_coupling_size_MHz": 399, "highest_NQR_line_MHz": 80.2}, "Fe": {"Vzz_1e21_V_per_m2": 8.38, "asymmetry": 0.03}, "Ga": {"Vzz_1e21_V_per_m2": 9.49, "asymmetry": 0.01, "Vzz_axis": "along c", "isotope": "69Ga", "quadrupole_coupling_size_MHz": 39.2, "highest_NQR_line_MHz": 19.6}}}, "structure": {"cell": {"a": 7.726, "c": 3.338}, "sites": [["Hf", "3f", 0.3972, 0, 0], ["Hf", "3g", 0.749, 0, 0.5], ["Fe", "1a", 0, 0, 0], ["Ga", "2d", "1/3", "2/3", 0.5]], "relaxed_in": "r²SCAN", "starting_structure": "a calculated one from the Materials Project"}, "ground_state": {"method": "r²SCAN", "program": "dft", "energy_above_hull_meV_per_atom": 33, "magnetic_order": "antiferromagnetic"}, "notes_on_the_results": {"notes": ["By Löwdin's projections, Ga's p orbital along the axis of Vzz holds 0.73 electrons, and the two across it 0.96 each on average. These counts move charge from anions to cations, so they compare only between sites with like neighbours, and to about 0.03 electron. In our tests such counts followed large changes of a gradient, but not always those of about 10%.", "At Hf1, Hf2 and Fe, a coarser mesh of k-points may change the gradient by up to a quarter, or by 0.04 × 10²¹ V/m² where it is small.", "The gradients are those of the magnetic state, whose order, uneven filling of the orbitals or slight distortion can give a site a gradient or an asymmetry that the structure's symmetry forbids. Where it makes a site's atoms differ, the largest is given. Vzz runs from −17.3 to −16.3 at Hf1. An NQR line leaves out the hyperfine field of that order, which would split it.", "Where the asymmetry is near 1, Vzz's sign and axis say little.", "The remaining notes are on the crystal's structure and ground state.", "In its magnetic order, a distortion shifts atoms by up to 0.02 Å, which is averaged out in the structure that is given."]}, "run_times": {"this_property": ["r²SCAN single point with electric field gradients, 2 runs (18 atoms, spin-polarised): 3.0 min (270 k-points) and 5.7 min (560 k-points) on 16 vCPUs (AMD EPYC).", "r²SCAN single point (18 atoms, 360 k-points, spin-polarised): 6.0 min on 16 vCPUs (AMD EPYC).", "Together these used 3.9 vCPU-hours."]}}